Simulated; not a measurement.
{"formula": "TlPuCl5", "space_group": "C2/c", "property": "orbital make-up of the electronic states", "method": {"name": "r²SCAN+U (U = 1 eV on Pu), with Löwdin's projections of the states", "program": "dft", "known_error": "We haven't tested it with a U on an f shell, and without a U another choice of orbitals often changes a share by 10 to 60% of itself, and typically moves a centre by 0.1 eV, or by 0.3 for an early metal's d and 0.7 for a metal's p."}, "notes": ["The DFT code projects the states on free atoms' orbitals, made orthogonal by Löwdin's method, and our own script averages over energy, so counts and shares are approximate.", "A shell's centre is the mean energy of the middle 80% of its filled states, over all its element's atoms, and its marks are the means around their 10% and 90% points. Its count includes its share of the bonds, so a formally empty shell has one too.", "Energies are from the valence-band top, and states are counted down to −12 eV, or −17 for Tl 6s, Tl 6p, Pu 6d and Cl 3p. A shell may have gaps between its marks, so its centre is a mean and needn't be a level. Weight in a distant band can pull a mark far out, and the centre too.", "The U lowers the filled states of the shell that it acts on and raises the empty ones, so these figures depend on its size.", "In reality the 5f states of Pu are much changed by spin–orbit coupling and by correlation, which are left out, so their figures are only a rough guide.", "The shares of the highest filled and the lowest empty state are means over any states that are degenerate with them. Those within 0.3 eV can differ, since a flatter band nearby can outweigh that state.", "The rest of the states lies in shells that aren't named, such as most elements' outer s, or in no orbital, as between the atoms. Most metals' empty p shells aren't projected on, so their neighbours' counts and shares take in part of that weight.", "The d shell of Pu is wide enough to take in part of the neighbours' states, so its weight in the filled states can be too high.", "These states are calculated without spin–orbit coupling, which would split Tl 6p.", "The remaining notes are on the crystal's structure and ground state.", "r²SCAN+U can choose the wrong magnetic order, or give one to a crystal that really has none."], "caution": "The crystal's structure or ground state is in some doubt; see the notes after the results.", "structure": {"cell": {"a": 11.787, "b": 8.138, "c": 10.67, "beta": 112.18}, "sites": [["Tl", "4e", 0, 0.4801, 0.25], ["Pu", "4a", 0, 0, 0], ["Cl", "4e", 0, 0.069, 0.25], ["Cl", "8f", 0.0909, 0.291, 1.0143], ["Cl", "8f", 0.2145, 0.1156, 0.6204]], "relaxed_in": "r²SCAN+U (U = 1 eV on Pu)", "starting_structure": "a calculated one from the Alexandria database"}, "values": {"filled_shells": {"Tl 6s": {"electrons_per_atom": 2.0, "centre_eV": -2.69, "lower_mark_eV": -4.0, "upper_mark_eV": -0.2}, "Tl 6p": {"electrons_per_atom": 0.6, "centre_eV": null, "lower_mark_eV": null, "upper_mark_eV": -1.0}, "Pu 6d": {"electrons_per_atom": 2.2, "centre_eV": null, "lower_mark_eV": null, "upper_mark_eV": -1.5}, "Pu 5f": {"electrons_per_atom": 4.8, "centre_eV": -1.73, "lower_mark_eV": -2.5, "upper_mark_eV": -0.5}, "Cl 3p": {"electrons_per_atom": 5.3, "centre_eV": -1.6, "lower_mark_eV": -3.0, "upper_mark_eV": -0.5}}, "shares_within_0.3_eV_of_the_valence_band_top_percent": {"Cl 3p": 65, "Tl 6s": 17, "Pu 5f": 15, "Pu 6d": 1, "the rest": 1}, "shares_within_0.3_eV_of_the_conduction_band_bottom_percent": {"Pu 5f": 86, "Cl 3p": 11, "the rest": 2}, "shares_of_the_highest_filled_state_percent": {"Cl 3p": 64, "Pu 5f": 19, "Tl 6s": 16, "the rest": 1}, "shares_of_the_lowest_empty_state_percent": {"Pu 5f": 93, "Cl 3p": 6, "the rest": 1}}, "ground_state": {"method": "r²SCAN+U", "program": "dft", "energy_above_hull_meV_per_atom": 54, "magnetic_order": "antiferromagnetic"}, "notes_on_the_results": {"notes": ["Part of Tl 6p lies far down, among the s bands, which pull its lower mark down to −13.7 eV, and can pull its centre too, which comes out at −4.19 eV, so neither is given as a value.", "Part of Pu 6d lies far down, among the s bands, which pull its lower mark down to −14.0 eV, and can pull its centre too, which comes out at −4.88 eV, so neither is given as a value.", "The remaining notes are on the crystal's structure and ground state.", "The ground state's moments on plutonium are the spins alone, without the orbital moments that spin–orbit coupling brings. The real moments on plutonium, and their order, may be quite different, or they may vanish.", "The electrons with a U may settle in several states, and this is the lowest that a search found in this cell."]}, "run_times": {"this_property": ["r²SCAN+U single point with density of states (14 atoms, 48 k-points, 486-point k-mesh for the density of states, spin-polarised): 2.4 min on 16 vCPUs (Intel Xeon)."]}}